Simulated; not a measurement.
{"formula": "Hf4CoSi", "space_group": "P4/mcc", "property": "orbital make-up of the electronic states", "method": {"name": "r²SCAN, with Löwdin's projections of the states", "program": "our DFT code", "known_error": "In our tests on 61 crystals, our DFT code and VASP agreed within 0.05 eV on a centre and 1 point on a share nine times in ten, but another choice of orbitals often changes a share by 10 to 60% of itself, and typically moves a centre by 0.1 eV, or by 0.3 for an early metal's d and 0.7 for a metal's p."}, "notes": ["Our DFT code projects the states on free atoms' orbitals, made orthogonal by Löwdin's method, and our own script averages over energy, so counts and shares are approximate.", "A shell's centre is the mean energy of the middle 80% of its filled states, over all its element's atoms, and its marks are the means around their 10% and 90% points. Its count includes its share of the bonds, so a formally empty shell has one too.", "Energies are from the Fermi level, and states are counted down to −12 eV, or −17 for Hf 5d and Si 3p. A shell may have gaps between its marks, so its centre is a mean and needn't be a level. Weight in a distant band can pull a mark far out, and the centre too.", "Densities of states are of both spins, and are converged to about 5%, except beside narrow peaks and in dips. Those at the Fermi level are averaged over about 0.1 eV, so beside a steep edge they take in its tail.", "The rest of the states lies in shells that aren't named, such as most elements' outer s, or in no orbital, as between the atoms. Most metals' empty p shells aren't projected on, so their neighbours' counts and shares take in part of that weight.", "These states are calculated without spin–orbit coupling, which would split Hf 5d.", "The remaining notes are on the crystal's structure and ground state.", "r²SCAN puts the magnetic metals Cr, Fe and Co too low in energy beside many of their compounds, so one that has been made can seem unstable, most of all where that element is among its competing phases."], "caution": "The crystal's structure or ground state is in some doubt; see the notes after the results.", "values": {"filled_shells": {"Hf 5d": {"electrons_per_atom": 3.1, "centre_eV": -1.77, "lower_mark_eV": -4.4, "upper_mark_eV": -0.3}, "Co 3d": {"electrons_per_atom": 7.9, "centre_eV": -1.93, "lower_mark_eV": -3.0, "upper_mark_eV": -0.7}, "Si 3p": {"electrons_per_atom": 3.0, "centre_eV": -3.21, "lower_mark_eV": -6.7, "upper_mark_eV": -1.1}}, "states_at_the_fermi_level_per_eV_per_atom": 0.97, "mean_states_per_eV_per_atom_in_ranges_from_the_fermi_level": {"−1.5 to 0 eV": 1.05, "−0.3 to 0 eV": 1.09, "0 to 0.3 eV": 0.87, "0 to 1.5 eV": 0.74}, "shares_at_the_fermi_level_percent": {"Hf 5d": 71, "Co 3d": 17, "Si 3p": 3, "the rest": 10}, "states_at_the_fermi_level_per_eV_per_atom_of_its_element": {"Hf 5d": 1.03, "Co 3d": 0.97, "Si 3p": 0.16}}, "structure": {"cell": {"a": 6.431, "c": 5.29}, "sites": [["Hf", "8m", 0.1547, 0.328, 0], ["Co", "2a", 0, 0, 0.25], ["Si", "2c", 0.5, 0.5, 0.25]], "relaxed_in": "r²SCAN", "starting_structure": "a calculated one from the Alexandria database"}, "ground_state": {"method": "r²SCAN", "program": "our DFT code", "energy_above_hull_meV_per_atom": 83, "magnetic_order": "antiferromagnetic", "kind_of_order_is_decided_in_this_method": false}, "notes_on_the_results": {"notes": ["Within 1.5 eV of the Fermi level the density of states, per eV and atom and averaged over about 0.1 eV, is highest (1.16) at −0.20 eV. Within 1.5 eV of the Fermi level it is lowest (0.51) at +0.80 eV.", "The remaining notes are on the crystal's structure and ground state.", "The magnetic order is undecided, since the lowest states are too close to rank with confidence. DFT often gives a metal weak moments that the real one lacks, so this one's may not be real."]}, "run_times": {"this_property": ["Our DFT code, r²SCAN single point with density of states (24 atoms, 112 k-points, 832-point k-mesh for the density of states, spin-polarised): 3.5 min on 16 vCPUs (Intel Xeon)."]}}